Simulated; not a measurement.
{"formula": "YAu4Al8Si", "space_group": "I4/mmm", "property": "optical response and colour of a metal", "method": {"name": "r²SCAN", "program": "dft", "known_error": "In our tests on 21 metals, its reflectance near 633 nm missed the measured one by 4 percentage points in the median, but by 19 to 28 in copper, TiN and AuAl₂, and in an earlier test by 38 in VN."}, "notes": ["The spectrum is that of independent particles, without local fields or spin–orbit coupling. The free electrons' damping isn't calculated, but taken as 0.1 eV. The transitions between bands are smeared by 0.1 eV, and their lifetimes, which would smooth peaks and dips, are left out.", "A reflectance is a flat surface's at normal incidence, and the colour is that of its mirror reflection in daylight. They and ε are means over polarisations. The film is free-standing and has that mean ε, and the sunlight is AM1.5G. The sphere is far smaller than the wavelength, and a value for a range is a mean over photon energy. The dip is the lowest clear local minimum from 390 to 750 nm, and its place is only rough.", "r²SCAN puts the filled d bands of Au too high, so any transitions from them begin too low, in a true metal by some tenths of an eV.", "The lowest plasmon is taken as the first energy at which ε₁ rises through zero with an ε₂ under 2, or under 5 if that zero is sharp. The strongest peak of energy loss can lie far higher. Over 8 eV ε₁ often grazes zero, so the plasmon can be many eV wide, and another zero could have counted. Its energy hasn't been tested against measurement."], "structure": {"cell": {"a": 5.97, "c": 28.731}, "sites": [["Y", "4d", 0, 0.5, 0.25], ["Au", "2a", 0, 0, 0], ["Au", "2b", 0, 0, 0.5], ["Au", "4e", 0, 0, 0.2079], ["Au", "8g", 0, 0.5, 0.1051], ["Al", "16m", 0.2499, 0.2499, 0.3433], ["Al", "16m", 0.2499, 0.2499, 0.4475], ["Si", "4e", 0, 0, 0.292]], "relaxed_in": "r²SCAN", "starting_structure": "a guess, made by putting other elements into another crystal's structure, and relaxing or resizing it with learned potentials"}, "values": {"unscreened_plasma_energy_of_free_electrons_eV": 4.43, "least_unscreened_plasma_energy_over_polarisations_eV": 3.59, "polarisation_of_plasmon_and_onset": "across c", "lowest_plasmon_eV": 15.72, "interband_onset_eV": null, "reflectance_percent": {"450 nm": 46, "550 nm": 43, "633 nm": 47, "650 nm": 48}, "permittivity_at_633_nm": {"ε1": 0.54, "ε2": 14}, "dip_in_reflectance": {"wavelength_nm": 530, "reflectance_percent": 43}, "interband_ε2": {"0.5 eV": 77, "0.75 eV": 42, "1 eV": 20, "1.25 eV": 14, "1.5 eV": 13, "2 eV": 13, "3 eV": 18, "5 eV": 7.3}, "colour_CIELAB": {"L*": 72, "a*": 3, "b*": -2, "C*": 4}, "sunlight_absorbed_by_an_opaque_piece_percent": 41, "daylight_through_a_10_nm_film_percent": 32, "width_of_hyperbolic_range_eV": 0.0, "absorption_of_a_small_sphere_in_water_um2_per_um3": {"400 to 700 nm": 15, "700 to 1350 nm": 7.7}, "mean_interband_ε2_from_800_to_2500_nm": 29}, "ground_state": {"method": "r²SCAN", "program": "dft", "energy_above_hull_meV_per_atom": 0, "magnetic_order": "none"}, "notes_on_the_results": {"notes": ["The free electrons' plasma energy is 4.43 eV (4.8 across c and 3.6 along c). The plasmon is given for light polarised across c, where the crystal conducts best. That polarisation's ε₁ first rises through zero at 1.97 eV, but with an ε₂ of 13 that is too damped to count as a plasmon. The lowest zero that is sharp, or has little loss, is the plasmon at 15.72 eV.", "Up to 8 eV, the mean ε₂ of the transitions between bands has a local peak of 18 at 3.4 eV. For light polarised across c, the ε₂ of the transitions between bands is already over 1 at 0.3 eV, the lowest energy that is looked at, so no onset is given. A clear window, in which it stays under 1 just above the plasmon, is looked for only where the plasmon lies under 5 eV.", "The absorption of a small sphere of it in water has no strong, clear peak between 0.5 and 5 eV, but rises to 68 μm² per μm³ by 5 eV. The sphere's plasmon needs ε₁ near −3.5 and a small ε₂.", "From 3.07 eV to 3.45 eV, ε₁ is negative for one polarisation and positive for another, and that is the widest of several such stretches. But to count as hyperbolic it has to be larger in size than ε₂ in both, and no such range is 0.05 eV wide. Within that stretch it comes nearest at 3.37 eV, where ε is 1.4 + 17i across c and −1.6 + 20i along c."]}, "run_times": {"this_property": ["r²SCAN single point with independent-particle optics (28 atoms, 128 k-points, 64-point k-mesh for the optics, 275 bands, k·p interpolation between the k-points): 61 s on 16 vCPUs (AMD EPYC)."]}}